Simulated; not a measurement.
{"formula": "BaZnF4", "space_group": "Cmc2_1", "property": "the elastic constants, and the bulk, shear and Young's moduli, in a hybrid", "method": {"name": "small strains in a hybrid, starting from the crystal as relaxed in r²SCANh", "program": "dft", "run_in": "r²SCANh", "as_run": ["The DFT code strained the relaxed crystal in r²SCANh. Its stresses are corrected for a coarse k-mesh by runs of r²SCAN."], "by_quantity": ["bulk modulus: r²SCANh, Hill's mean"], "in_general": "The crystal is strained slightly along each independent direction, in the hybrid that relaxed it and its own magnetic order. Each cell's atoms are relaxed on a coarse k-mesh, and r²SCAN's change of stress on a fine one corrects for that, except in a magnetic or correlated insulator, or where a strain nearly closes r²SCAN's gap. The moduli are Hill's means at 0 K. The DFT code relaxes the crystal and each strained cell's atoms, and gives the stresses. Our own scripts combine them and fit the constants."}, "notes": ["The DFT code strained the relaxed crystal in r²SCANh. Its stresses are corrected for a coarse k-mesh by runs of r²SCAN."], "structure": {"cell": {"a": 4.201, "b": 14.481, "c": 5.815}, "sites": [["Ba", "4a", 0, 0.1467, 0], ["Zn", "4a", 0, 0.4123, 0.0379], ["F", "4a", 0, 0.0779, 0.549], ["F", "4a", 0, 0.3013, 0.2395], ["F", "4a", 0, 0.3314, 0.7678], ["F", "4a", 0, 0.4717, 0.3616]], "relaxed_in": "r²SCANh", "starting_structure": "a measured one from the Crystallography Open Database"}, "values": {"bulk_modulus_in_GPa": 63, "shear_modulus_in_GPa": 28, "Young's_modulus_in_GPa": 74}, "notes_on_the_results": {"notes": ["Elastic constants in GPa (atoms relaxed under strains of about 1%, x along a and y in the plane of a and b): C₁₁ = 141, C₁₂ = 44.8, C₁₃ = 68.6, C₂₂ = 78.1, C₂₃ = 35.4, C₃₃ = 87.1, C₄₄ = 20.8, C₅₅ = 45.5, C₆₆ = 30.1.", "A polycrystal, by Hill's mean: bulk modulus 62.9 GPa, shear modulus 28.2 GPa, Young's modulus 73.5 GPa, Poisson's ratio 0.31.", "Held at the hybrid's lattice and not its own, and with its atoms relaxed, r²SCAN gives a bulk modulus of 62.8 GPa and a shear modulus of 27.6 GPa."]}, "run_times": {"this_calculation": ["r²SCAN relaxation in a fixed cell for the elastic constants, 7 runs (12 atoms, 135 k-points, 6 steps): 23 to 97 s each on 16 vCPUs, summing to 5.6 min.", "r²SCANh relaxation in a fixed cell for the elastic constants, 6 runs (12 atoms, 36 k-points): from 99 s (3 steps) to 7.5 min (4 steps) on 16 vCPUs, summing to 24 min.", "r²SCAN single point for the elastic constants, 12 runs (12 atoms): from 9 s (36 k-points) to 23 s (135 k-points) on 4 vCPUs (Intel Xeon), summing to 3.2 min.", "Together these used 8.1 vCPU-hours."]}}